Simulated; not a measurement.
{"formula": "Y6Pd2S", "space_group": "P2_1/c", "property": "electric field gradients and quadrupole couplings", "method": {"name": "r²SCAN", "program": "dft", "known_error": "In our tests on 74 crystals, none a known magnet or with a U, 83 quadrupole couplings lay typically 10% from the measured ones, but small ones can be far off, and in four salts with nearly degenerate d orbitals Fe's Mössbauer splittings were mostly 1.6 to 3 times too large."}, "notes": ["The gradients are for atoms at rest. Vzz is the tensor's principal value of largest size. A coupling is the size of eQVzz/h, for the isotope's tabulated quadrupole moment Q (Stone, IAEA, INDC(NDS)-0833, 2021). A site's number counts its element's sites in the structure's order.", "The gradients are those of the magnetic state, whose order, uneven filling of the orbitals or slight distortion can give a site a gradient or an asymmetry that the structure's symmetry forbids. Where it makes a site's atoms differ, the largest is given. An NQR line leaves out the hyperfine field of that order, which would split it."], "caution": "Some of these results are doubtful; see the notes after them.", "structure": {"cell": {"a": 6.552, "b": 7.236, "c": 11.783, "beta": 121.25}, "sites": [["Y", "4e", 0.1049, 0.0418, 0.2544], ["Y", "4e", 0.2423, 0.6702, 0.0686], ["Y", "4e", 0.4047, 0.1869, 0.0689], ["Pd", "4e", 0.3187, 0.1128, 0.7618], ["S", "2a", 0, 0, 0]], "relaxed_in": "r²SCAN", "starting_structure": "a calculated one from the Alexandria database"}, "values": {"sites": {"Y1": {"Vzz_1e21_V_per_m2": 4.13, "asymmetry": 0.2}, "Y2": {"Vzz_1e21_V_per_m2": 4.19, "asymmetry": 0.45}, "Y3": {"Vzz_1e21_V_per_m2": 1.65, "asymmetry": 0.51}, "Pd": {"Vzz_1e21_V_per_m2": null}, "S": {"Vzz_1e21_V_per_m2": -0.76, "asymmetry": 0.47, "Vzz_axis": "at 20° to its shortest bond (to Y)", "isotope": "33S", "quadrupole_coupling_size_MHz": 1.28, "highest_NQR_line_MHz": 0.663}}}, "ground_state": {"method": "r²SCAN", "program": "dft", "energy_above_hull_meV_per_atom": 27, "magnetic_order": "ferromagnetic", "kind_of_order_is_decided_in_this_method": false}, "notes_on_the_results": {"notes": ["In 10²¹ V/m², Vzz comes out as +10.8 (asymmetry 0.69) at Pd. That isn't given as a value, since it's what is left of large parts that cancel, on which our codes have disagreed.", "By Löwdin's projections, S's p orbital along the axis of Vzz holds 1.58 electrons, and the two across it 1.57 each on average. These counts move charge from anions to cations, so they compare only between sites with like neighbours, and to about 0.03 electron. In our tests an imbalance of under 0.2 electron followed the gradient poorly.", "At Y1, Y2 and Y3, a coarser mesh of k-points may change the gradient by up to a quarter, or by 0.04 × 10²¹ V/m² where it is small.", "The remaining notes are on the crystal's structure and ground state.", "The magnetic order is undecided, since a rougher run with opposed spins, which are slight within the atomic spheres, ended near or below parallel spins and wasn't followed up. DFT often gives a metal weak moments that the real one lacks, so this one's may not be real."]}, "run_times": {"this_property": ["r²SCAN single point with electric field gradients, 2 runs (18 atoms, spin-polarised): 79 s (200 k-points) and 89 s (400 k-points) on 16 vCPUs (AMD EPYC).", "r²SCAN single point (18 atoms, 200 k-points, spin-polarised): 82 s on 16 vCPUs (AMD EPYC).", "Together these used 67 vCPU-minutes."]}}